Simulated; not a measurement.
{"formula": "SrPd3AgIn", "space_group": "P-6m2", "property": "Bader charges", "method": {"name": "r²SCAN, with Bader's analysis of the density", "program": "our DFT code", "known_error": "In our tests on over 100 crystals, our DFT code's and VASP's mean charges of an element differed by 0.01 e in the median, and by about 0.3 e at most, in perchlorates, where our DFT code's match a calculation with all the electrons."}, "notes": ["A Bader charge is not an oxidation state: in a salt it's usually smaller, and in an alloy it also counts how the atoms share the space.", "Our own script averages the atoms' charges, and gives any maximum of the density on a bond between two like atoms of a non-metal or metalloid to those atoms.", "Electrons between the atoms, as in an electride, count as an atom's unless the density has a maximum there."], "structure": {"cell": {"a": 5.747, "c": 4.291}, "sites": [["Sr", "1a", 0, 0, 0], ["Pd", "3k", 0.4995, 0.5005, 0.5], ["Ag", "1c", "1/3", "2/3", 0], ["In", "1e", "2/3", "1/3", 0]], "relaxed_in": "r²SCAN", "starting_structure": "a calculated one from the Open Quantum Materials Database"}, "values": {"mean_charges_e": {"Sr": 1.43, "Pd": -0.54, "Ag": -0.21, "In": 0.41}, "mean_basin_volumes_Å3": {"Sr": 19.6, "Pd": 21.7, "Ag": 19.1, "In": 18.8}}, "ground_state": {"method": "r²SCAN", "program": "our DFT code", "energy_above_hull_meV_per_atom": 32, "magnetic_order": "none"}, "run_times": {"this_property": ["Our DFT code, r²SCAN single point with Bader charges (6 atoms, 972 k-points): 21 s on 4 vCPUs (AMD EPYC)."]}}